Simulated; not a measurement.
{"formula": "SrRu2Sn3", "space_group": "Cmcm", "property": "Mössbauer parameters", "of": {"nucleus": "99Ru"}, "method": {"name": "r²SCAN", "program": "dft", "known_error": "In our tests its isomer shifts missed 11 measured ones by 0.06 mm/s on average, of a range of 1.9."}, "notes": ["The parameters are for atoms at rest. Velocities are for the γ ray of 89.4 keV. The coupling is eQVzz, for the excited level's tabulated quadrupole moment Q of +231 mb (Stone, IAEA, INDC(NDS)-0833, 2021).", "The isomer shift is against Ru metal, from the density at the nucleus by a straight line that is fitted to the measured shifts of 11 sites. Four of those are complex ions, which we calculated in salts of our own choice. We haven't compared this nucleus's calculated couplings with measured ones.", "Spin–orbit coupling is left out, which can move the gradients at and beside Sn. In our tests it moved some heavy elements' by next to nothing, and Bi's in Bi₂Se₃ by over half.", "Where the asymmetry is near 1, the signs and Vzz's axis say little."], "caution": "Some of these results are doubtful; see the notes after them.", "values": {"sites": {"Ru": {"isomer_shift_mm_per_s": -0.65, "quadrupole_coupling_mm_per_s": 0.23, "Vzz_1e21_V_per_m2": 2.96, "asymmetry": 0.89, "Vzz_axis": "at 75° to its shortest bond (to Sn)"}}}, "structure": {"cell": {"a": 10.535, "b": 8.414, "c": 6.048}, "sites": [["Sr", "4c", 0, 0.1353, 0.25], ["Ru", "8e", 0.2948, 0, 0], ["Sn", "4c", 0, 0.5178, 0.25], ["Sn", "8g", 0.1835, 0.7823, 0.25]], "relaxed_in": "r²SCAN", "starting_structure": "a calculated one from the Alexandria database"}, "ground_state": {"method": "r²SCAN", "program": "dft", "energy_above_hull_meV_per_atom": 97, "magnetic_order": "none"}, "notes_on_the_results": {"notes": ["At Ru, a coarser mesh of k-points changes the quadrupole coupling by 0.01 mm/s.", "By Löwdin's projections, Ru's d orbitals hold 7.65 electrons, and dxy + dx²−y² − (dxz + dyz)/2 − dz² is 0.00, with z along the axis of Vzz. These counts move charge from anions to cations, so they compare only between sites with like neighbours, and to about 0.03 electron. A positive imbalance makes Vzz more positive, but uneven p orbitals, which aren't counted, often outweigh it."]}, "run_times": {"this_property": ["r²SCAN single point with electric field gradients, 2 runs (12 atoms): 9 s (336 k-points) and 18 s (672 k-points) on 16 vCPUs (Intel Xeon).", "r²SCAN single point (12 atoms, 336 k-points): 15 s on 16 vCPUs (Intel Xeon).", "Together these used 11 vCPU-minutes."]}}